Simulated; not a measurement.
{"formula": "ScRhIn", "space_group": "P-62m", "property": "optical response and colour of a metal", "method": {"name": "r²SCAN", "program": "dft", "known_error": "In our tests on 21 metals, its reflectance near 633 nm missed the measured one by 4 percentage points in the median, but by 19 to 28 in copper, TiN and AuAl₂, and in an earlier test by 38 in VN."}, "notes": ["The spectrum is that of independent particles, without local fields or spin–orbit coupling. The free electrons' damping isn't calculated, but taken as 0.1 eV. The transitions between bands are smeared by 0.1 eV, and their lifetimes, which would smooth peaks and dips, are left out.", "A reflectance is a flat surface's at normal incidence, and the colour is that of its mirror reflection in daylight. They and ε are means over polarisations. The film is free-standing and has that mean ε, and the sunlight is AM1.5G. The sphere is far smaller than the wavelength, and a value for a range is a mean over photon energy.", "The lowest plasmon is taken as the first energy at which ε₁ rises through zero with an ε₂ under 2, or under 5 if that zero is sharp. The strongest peak of energy loss can lie far higher. Over 8 eV ε₁ often grazes zero, so the plasmon can be many eV wide, and another zero could have counted. Its energy hasn't been tested against measurement."], "caution": "The crystal's structure or ground state is in some doubt; see the notes after the results.", "structure": {"cell": {"a": 7.691, "c": 3.265}, "sites": [["Sc", "3f", 0.3919, 0, 0], ["Rh", "1a", 0, 0, 0], ["Rh", "2d", "1/3", "2/3", 0.5], ["In", "3g", 0.7201, 0, 0.5]], "relaxed_in": "r²SCAN", "starting_structure": "a calculated one from the Alexandria database"}, "values": {"unscreened_plasma_energy_of_free_electrons_eV": 3.33, "least_unscreened_plasma_energy_over_polarisations_eV": 3.23, "polarisation_of_plasmon_and_onset": "none, as they are those of the mean ε", "lowest_plasmon_eV": 12.44, "interband_onset_eV": null, "reflectance_percent": {"450 nm": 52, "550 nm": 47, "633 nm": 47, "650 nm": 46}, "permittivity_at_633_nm": {"ε1": 5.6, "ε2": 17}, "interband_ε2": {"0.5 eV": 88, "0.75 eV": 32, "1 eV": 23, "1.25 eV": 20, "1.5 eV": 15, "2 eV": 17, "3 eV": 15, "5 eV": 7.4}, "colour_CIELAB": {"L*": 75, "a*": 2, "b*": -4, "C*": 4}, "sunlight_absorbed_by_an_opaque_piece_percent": 46, "daylight_through_a_10_nm_film_percent": 26, "width_of_hyperbolic_range_eV": 0.0, "absorption_of_a_small_sphere_in_water_um2_per_um3": {"400 to 700 nm": 13, "700 to 1350 nm": 7.2}, "mean_interband_ε2_from_800_to_2500_nm": 30}, "ground_state": {"method": "r²SCAN", "program": "dft", "energy_above_hull_meV_per_atom": 68, "magnetic_order": "none"}, "notes_on_the_results": {"notes": ["The free electrons' plasma energy is 3.33 eV (3.2 across c and 3.5 along c). The mean ε₁ first rises through zero at 1.41 eV, but with an ε₂ of 16 that is too damped to count as a plasmon. The lowest zero that is sharp, or has little loss, is the plasmon at 12.44 eV.", "The mean ε₂ of the transitions between bands is already over 1 at 0.3 eV, the lowest energy that is looked at, so no onset is given. A clear window, in which it stays under 1 just above the plasmon, is looked for only where the plasmon lies under 5 eV.", "Between 0.5 and 5 eV, a small sphere of it in water absorbs with its most prominent peak at 1.40 eV, where its cross-section for each volume is 10 μm² per μm³ and ε is −1.5 + 9.3i for the polarisation that absorbs most. By 5 eV that cross-section has risen further, to 69. The sphere's plasmon needs ε₁ near −3.5 and a small ε₂.", "From 2.69 eV to 3.45 eV, ε₁ is negative for one polarisation and positive for another, and that is the widest of several such stretches. But to count as hyperbolic it has to be larger in size than ε₂ in both, and no such range is 0.05 eV wide. Within that stretch it comes nearest at 3.15 eV, where ε is −3.4 + 13i across c and 3.7 + 14i along c.", "The remaining notes are on the crystal's structure and ground state.", "Learned potentials relaxed some other structures of this formula and put them higher, and DFT didn't calculate them, so one may still be lower."]}, "run_times": {"this_property": ["r²SCAN single point with independent-particle optics (9 atoms, 468 k-points, 143 bands, k·p interpolation between the k-points): 1.8 min on 4 vCPUs (AMD EPYC)."]}}